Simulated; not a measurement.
{"formula": "Ba3GaAs3", "space_group": "Pnma", "property": "orbital make-up of the electronic states", "method": {"name": "r²SCAN+rVV10, with Löwdin's projections of the states", "program": "our DFT code", "known_error": "In our tests on 61 crystals, our DFT code and VASP agreed within 0.05 eV on a centre and 1 point on a share nine times in ten, but another choice of orbitals often changes a share by 10 to 60% of itself, and typically moves a centre by 0.1 eV, or by 0.3 for an early metal's d and 0.7 for a metal's p."}, "notes": ["Our DFT code projects the states on free atoms' orbitals, made orthogonal by Löwdin's method, and our own script averages over energy, so counts and shares are approximate.", "A shell's centre is the mean energy of the middle 80% of its filled states, over all its element's atoms, and its marks are the means around their 10% and 90% points. Its count includes its share of the bonds, so a formally empty shell has one too.", "Energies are from the valence-band top, and states are counted down to −17 eV. A shell may have gaps between its marks, so its centre is a mean and needn't be a level. Weight in a distant band can pull a mark far out, and the centre too.", "The shares of the highest filled and the lowest empty state are means over any states that are degenerate with them. Those within 0.3 eV can differ, since a flatter band nearby can outweigh that state.", "The rest of the states lies in shells that aren't named, such as most elements' outer s, or in no orbital, as between the atoms. Most metals' empty p shells aren't projected on, so their neighbours' counts and shares take in part of that weight.", "The empty d shell of Ba is projected on for the shares, and not for the counts.", "The d shell of Ba is wide enough to take in part of the neighbours' states, so its weight in the filled states can be too high.", "These states are calculated without spin–orbit coupling, which would split Ba 5p.", "The remaining notes are on the crystal's structure and ground state.", "A crystal with this formula and space group has been made, but this one began from another, predicted structure, and needn't have the same arrangement of atoms."], "caution": "The crystal's structure or ground state is in some doubt; see the notes after the results.", "structure": {"cell": {"a": 13.884, "b": 4.557, "c": 14.106}, "sites": [["Ba", "4c", 0.0847, 0.25, 0.1073], ["Ba", "4c", 0.2794, 0.25, 0.3001], ["Ba", "4c", 0.3703, 0.25, 0.9963], ["Ga", "4c", 0.0605, 0.25, 0.7053], ["As", "4c", 0.0339, 0.25, 0.3428], ["As", "4c", 0.0828, 0.25, 0.8805], ["As", "4c", 0.2262, 0.25, 0.6274]], "relaxed_in": "r²SCAN+rVV10", "starting_structure": "a guess, made by putting other elements into another crystal's structure, and relaxing or resizing it with learned potentials"}, "values": {"filled_shells": {"Ba 5p": {"electrons_per_atom": 6.0, "centre_eV": -13.15, "lower_mark_eV": -13.6, "upper_mark_eV": -12.3}, "Ga 4s": {"electrons_per_atom": 1.2, "centre_eV": -6.4, "lower_mark_eV": -10.6, "upper_mark_eV": -4.8}, "Ga 4p": {"electrons_per_atom": 2.0, "centre_eV": null, "lower_mark_eV": null, "upper_mark_eV": -1.6}, "As 4s": {"electrons_per_atom": 1.7, "centre_eV": -9.57, "lower_mark_eV": -11.3, "upper_mark_eV": -7.1}, "As 4p": {"electrons_per_atom": 4.5, "centre_eV": -1.36, "lower_mark_eV": -3.8, "upper_mark_eV": -0.4}}, "shares_within_0.3_eV_of_the_valence_band_top_percent": {"As 4p": 81, "Ba 5d": 13, "Ga 4p": 1, "the rest": 4}, "shares_within_0.3_eV_of_the_conduction_band_bottom_percent": {"Ba 5d": 32, "As 4p": 20, "Ga 4p": 20, "Ga 4s": 14, "As 4s": 6, "the rest": 8}, "shares_of_the_highest_filled_state_percent": {"As 4p": 85, "Ba 5d": 12, "the rest": 3}, "shares_of_the_lowest_empty_state_percent": {"Ba 5d": 46, "Ga 4p": 19, "As 4p": 17, "Ga 4s": 8, "As 4s": 4, "the rest": 6}}, "ground_state": {"method": "r²SCAN+rVV10", "program": "our DFT code", "energy_above_hull_meV_per_atom": 42, "magnetic_order": "none"}, "notes_on_the_results": {"notes": ["Part of Ga 4p lies far down, among the s bands, which pull its lower mark down to −10.9 eV, and can pull its centre too, which comes out at −4.09 eV, so neither is given as a value.", "The highest energy at which Ba 5p holds most of the states is −12.69 eV, and the next band begins 1.95 eV above that.", "The remaining notes are on the crystal's structure and ground state.", "The crystal lies 42 meV per atom above another structure of this formula, a measured one (COD 1540503) in space group Pnma too but with its atoms arranged differently.", "At its size, the gap in r²SCAN+rVV10 is typically 20 to 40% too narrow, by our tests, and can be under half the real one."]}, "run_times": {"this_property": ["Our DFT code, r²SCAN+rVV10 single point with density of states, 2 runs (28 atoms, 63 k-points, 192-point k-mesh for the density of states): 4.5 to 8.7 min each on 16 vCPUs (Intel Xeon).", "Of these, the runs added for the analysis of the shells (methods run: r²SCAN+rVV10) used 73 vCPU-minutes.", "Of these, the runs added for the analysis of the band edges (methods run: r²SCAN+rVV10) used 2.3 vCPU-hours.", "A calculation may also rest on runs that weren't added for it."]}}